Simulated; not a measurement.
{"formula": "AlNbO4", "space_group": "C2/m", "property": "point defect", "of": {"defect": "W on Nb's site"}, "method": {"name": "DD-RSH-CAM supercell at one k-point, with the atoms held where r²SCAN left them after a search in PBEsol, and corrected for its size", "program": "VASP 6.6.1, with our DFT code for the band gap and the permittivities, and pydefect 0.10.1 for the correction", "known_error": "Seventeen donors' levels were 0.19 eV from measured ones on average, but the six deeper than 0.1 eV were 0.4 off and the worst 1.7."}, "notes": ["Charges from +1 to −1 were calculated, in a supercell of 96 atoms whose images lie 9.9 Å apart. There, at one mean-value k-point, away from Γ, VASP relaxed eight defect structures with PBEsol, and then, with r²SCAN, the best at each charge that the defect held. A relaxation stops, often at its first step in the second functional, once it is predicted to gain under 4 meV more in the first or 8 meV in the second, and that gain is counted. One that runs out of steps may have up to 50 meV left. The size correction (after Kumagai and Oba) uses a static permittivity of 9.6 to 15.5 by axis.", "VASP then ran DD-RSH-CAM on three of the defect's structures and on the perfect cell, with the atoms held. Those are the states that were stable in r²SCAN or might become so, and the hybrid hasn't tested any other charge. The valence-band top is the perfect cell's highest level, moved by r²SCAN's step from its k-point to the true top, and the gap of 6.6 eV is DD-RSH-CAM's by our DFT code. DD-RSH-CAM's share of exact exchange falls from 100% at short range to 26% at long range, which is the inverse of the crystal's electronic permittivity, and is half way between at 0.3 Å. Where a band edge is made of d levels whose shell isn't full, DD-RSH-CAM's gap can be far too wide: by 1 to 3 eV in the monoxides from MnO to NiO (Liu et al., 2020, J. Phys.: Condens. Matter 32, 015502). In our tests it is 0.7 eV too wide in TiO₂, whose shell is empty, and in LiCoO₂, whose cobalt has no moment, it is 6.5 eV where HSE06 gives 4.2.", "Where W has a partly filled d or f shell, its levels are less sure, since its structures and spins are r²SCAN's, and a hybrid too can misplace such a shell.", "Only the nearest neighbours are listed, so longer bonds may be left out.", "The remaining notes are on the crystal's structure and ground state.", "In a wide-gap oxide of Ti, V, Nb, Ta, Mo or W, the gap in r²SCAN is typically 0 to 15% below the measured edge of absorption, by our tests."], "caution": "Some of these results are doubtful; see the notes after them.", "values": {"host_band_gap_eV": 6.64, "stable_charges": [1, 0], "further_charges_may_be_stable": true, "transition_levels": [{"charges": "+1/0", "above_valence_band_eV": 4.66, "below_conduction_band_eV": 1.98}]}, "structure": {"cell": {"a": 12.135, "b": 3.766, "c": 6.482, "beta": 107.77}, "sites": [["Al", "4i", 0.2021, 0, 0.3235], ["Nb", "4i", 0.1047, 0, 0.7369], ["O", "4i", 0.0572, 0, 0.3624], ["O", "4i", 0.1409, 0, 0.0265], ["O", "4i", 0.2631, 0, 0.6418], ["O", "4i", 0.3575, 0, 0.2964]], "relaxed_in": "r²SCAN", "starting_structure": "a calculated one from the Materials Project"}, "ground_state": {"method": "r²SCAN", "program": "our DFT code", "energy_above_hull_meV_per_atom": 0, "magnetic_order": "none"}, "notes_on_the_results": {"notes": ["The study in r²SCAN has these doubts. At a charge of −1, but for the move of the conduction-band bottom to HSE06's, electrons are bound hardly more deeply than in the perfect crystal, if at all, and may lie on the host. So that charge isn't counted. Whether a charge more negative than 0 is stable isn't known, since that turns on an energy that this method can't give. The hybrid ran only on its structures, so a level beside a charge of −1 isn't settled here either.", "As the Fermi level rises through the gap, the defect's charge goes from +1 to 0. (+1/0) lies 4.66 eV above the valence-band top and 1.98 eV below the conduction-band bottom. No negative state was found to be stable in the gap (though the crossing (0/−1) lies only 0.08 eV inside the conduction band).", "Counting from the valence-band top, the study from r²SCAN's energies, in HSE06's gap of 5.1 eV, has (+1/0) at 4.08 eV; (0/−1) at 4.93 eV. That puts (+1/0) 1.03 eV and (0/−1) 0.18 eV below HSE06's conduction-band bottom. Not all of that study's levels are settled.", "At a charge of +1, it has 5 O at 1.77 to 2.11 Å, where Nb had 5 O at 1.79 to 2.19 Å. At a charge of 0, with one unpaired electron and 78% of the atoms' spin on one W, it has 5 O at 1.76 to 2.08 Å, where Nb had 5 O at 1.79 to 2.19 Å.", "At a charge of −1, DD-RSH-CAM leaves a force of 1.7 eV/Å, net of any in the perfect cell, on an atom of a localised state that misses being stable by 0.08 eV, so that state might gain up to some tenths of an eV by relaxing."]}, "run_times": {"this_property": ["Our DFT code, r²SCAN DFPT permittivity and Born charges with their ground state (12 atoms, 72 k-points, further k-points of its own for the field's response): 9 s on 16 vCPUs (AMD EPYC).", "Our DFT code, RPA@r²SCAN dielectric matrix at one q-point with its ground state (12 atoms, 6 k-points, 1,266 empty bands, 150 eV screening cutoff): 16 s on 16 vCPUs (AMD EPYC).", "Our DFT code, DD-RSH-CAM single point (12 atoms, 36 k-points): 15 s on 16 vCPUs (AMD EPYC).", "Our DFT code, DD-RSH-CAM's screened stand-in single point with band energies (12 atoms, 36 k-points, bands at 6 k-points): 38 s on 16 vCPUs (AMD EPYC).", "Our DFT code, r²SCAN single point (12 atoms, 72 k-points): 6 s on 4 vCPUs (AMD EPYC).", "Our DFT code, HSE06 single point with band energies (12 atoms, 36 k-points, bands at 6 k-points): 28 s on 16 vCPUs (AMD EPYC).", "Our DFT code, r²SCAN single point with band energies (12 atoms, 128 k-points, bands at 4 k-points): 8 s on 4 vCPUs (AMD EPYC).", "Our DFT code, r²SCAN DFPT Γ-point phonons, permittivity and Born charges with their ground state (12 atoms, 72 k-points, further k-points of its own for the field's response): 14 s on 16 vCPUs (AMD EPYC).", "pydefect, finite-size charge corrections, 10 runs: 2 to 3 s each on 4 vCPUs, summing to 24 s.", "Its runs, timed or not, include those on the perfect crystal, and the semilocal search for the defect's structures."]}}